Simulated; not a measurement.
{"formula": "MnSc2ZrS6", "space_group": "R3", "property": "electric field gradients and quadrupole couplings", "method": {"name": "r²SCAN", "program": "dft", "known_error": "In our tests on 74 crystals, none a known magnet or with a U, 83 quadrupole couplings lay typically 10% from the measured ones, but small ones can be far off, and in four salts with nearly degenerate d orbitals Fe's Mössbauer splittings were mostly 1.6 to 3 times too large."}, "notes": ["The gradients are for atoms at rest. Vzz is the tensor's principal value of largest size. A coupling is the size of eQVzz/h, for the isotope's tabulated quadrupole moment Q (Stone, IAEA, INDC(NDS)-0833, 2021). A site's number counts its element's sites in the structure's order.", "The gradients are those of the magnetic state, whose order, uneven filling of the orbitals or slight distortion can give a site a gradient or an asymmetry that the structure's symmetry forbids. Where it makes a site's atoms differ, the largest is given. An NQR line leaves out the hyperfine field of that order, which would split it.", "The remaining notes are on the crystal's structure and ground state.", "r²SCAN can choose the wrong magnetic order, or give one to a crystal that really has none."], "caution": "The crystal's structure or ground state is in some doubt; see the notes after the results.", "values": {"sites": {"Mn": {"Vzz_1e21_V_per_m2": 0.53, "asymmetry": 0.01, "isotope": "55Mn", "quadrupole_coupling_size_MHz": 4.22, "highest_NQR_line_MHz": 1.27}, "Sc1": {"Vzz_1e21_V_per_m2": -0.24, "asymmetry": 0.03, "Vzz_axis": "along c", "isotope": "45Sc", "quadrupole_coupling_size_MHz": 1.29, "highest_NQR_line_MHz": 0.275}, "Sc2": {"Vzz_1e21_V_per_m2": -0.012, "asymmetry": 0.25, "Vzz_axis": "along c", "isotope": "45Sc", "quadrupole_coupling_size_MHz": 0.061, "highest_NQR_line_MHz": 0.013}, "Zr": {"Vzz_1e21_V_per_m2": -0.42, "asymmetry": 0.02, "isotope": "91Zr", "quadrupole_coupling_size_MHz": 1.77, "highest_NQR_line_MHz": 0.532}, "S1": {"Vzz_1e21_V_per_m2": -3.61, "asymmetry": 0.61, "isotope": "33S", "quadrupole_coupling_size_MHz": 6.06, "highest_NQR_line_MHz": 3.21}, "S2": {"Vzz_1e21_V_per_m2": -2.93, "asymmetry": 0.39, "isotope": "33S", "quadrupole_coupling_size_MHz": 4.92, "highest_NQR_line_MHz": 2.52}}}, "structure": {"cell": {"a": 6.429, "c": 17.606}, "sites": [["Mn", "3a", 0, 0, 0], ["Sc", "3a", 0, 0, 0.1949], ["Sc", "3a", 0, 0, 0.6965], ["Zr", "3a", 0, 0, 0.5048], ["S", "9b", -0.0028, 0.3084, 0.6009], ["S", "9b", 0.006, 0.6918, 0.1]], "relaxed_in": "r²SCAN", "starting_structure": "a calculated one from the Alexandria database"}, "ground_state": {"method": "r²SCAN", "program": "dft", "energy_above_hull_meV_per_atom": 56, "magnetic_order": "antiferromagnetic"}, "notes_on_the_results": {"notes": ["The remaining notes are on the crystal's structure and ground state.", "Without a U, the gap in r²SCAN of a compound with moments on an open d shell can be several times too narrow."]}, "run_times": {"this_property": ["r²SCAN single point with electric field gradients (20 atoms, 108 k-points, spin-polarised): 49 s on 16 vCPUs (AMD EPYC)."]}}